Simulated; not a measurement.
{"series": "H that leaves one passivated site, to end in a nearby bond (at H110, a dangling bond on Si, backed by three Si) in a stack of SiO₂ on strained Si₀.₇₅Ge₀.₂₅(001), by the charge", "what_changes": "the charge", "about": "These values are gathered from the members' own records, and the series may have further members that aren't given here. A pair of members is compared in the methods that have both. The methods disagree on it if two put it in opposite orders, each by more than any stated margin, and it's otherwise too close to tell if one is within that margin. Signs are counted likewise. A percentage is null where the mean size is within the margin. Agreement between methods doesn't show that they're right.", "quantities": [{"quantity": "the top's height over the separated reactants, with the site neutral, any molecule in the gas and any carrier at the band edge of Si₀.₇₅Ge₀.₂₅, in eV", "methods_and_checks": [{"for": ["−1", "+1"], "about": "Plane-wave PAW DFT, with waves that fade out about a cutoff of 510 eV and end at 561, the one k-point (¼, ¼, ¼) and 0.01 eV of Gaussian smearing. A learned potential proposed each route, and r²SCAN and HSE06 each relaxed its ends and its elastic band, unless a member's note says otherwise. The other hybrids are single points on HSE06's path, and the other functionals on r²SCAN's. Each member has its own lowest route, so the partner atoms can differ, as well as what the series changes. A route has a start and an end. Each is this route's own local minimum, with the reactants or the products side by side, and their lowest form can lie well under it. Against 10 measured activation energies of H₂'s reaction with dangling bonds and of the H's loss, with zero-point terms, HSE06 was 0.35 eV off on average (16% of their size). That missed our marks, but beat predicting no change between like cases. The others' mean misses were: HISS 0.36 eV (17%), r²SCAN 0.39 eV (18%). At the Si and Ge of a channel, its barriers counted from H₂ in the gas were on average 0.33 eV too low (21%), and its energies to free an H atom 0.48 eV too high (18%). Some of the measured barriers count from H₂ dissolved in the oxide, which could move that first error by 0.1 eV (6%) either way. Those are all in Si, SiGe, SiC or SiO₂, and no other material's, passivant's or step's energy was checked. On SiO₂ on strained Si₀.₇₅Ge₀.₂₅(001): The disorder of so small a cell leaves a built-in field of about 0.5 V/nm in the film, in HSE06, which shifts its levels with depth. The alloy's order has two planes of pure Si and two of half Ge in turn, which a trend with depth will follow. The three planes beside interface 2 have no Ge."}, {"for": ["no added charge"], "about": "Plane-wave PAW DFT, with waves that fade out about a cutoff of 510 eV and end at 561, the one k-point (¼, ¼, ¼) and 0.01 eV of Gaussian smearing. A learned potential proposed each route, and r²SCAN and HSE06 each relaxed its ends and its elastic band, unless a member's note says otherwise. The other hybrids are single points on HSE06's path, and the other functionals on r²SCAN's. Each member has its own lowest route, so the partner atoms can differ, as well as what the series changes. A route has a start and an end. Each is this route's own local minimum, with the reactants or the products side by side, and their lowest form can lie well under it. Against 10 measured activation energies of H₂'s reaction with dangling bonds and of the H's loss, with zero-point terms, HSE06 was 0.35 eV off on average (16% of their size). That missed our marks, but beat predicting no change between like cases. The others' mean misses were: HISS 0.36 eV (17%), r²SCAN 0.39 eV (18%). At the Si and Ge of a channel, its barriers counted from H₂ in the gas were on average 0.33 eV too low (21%), and its energies to free an H atom 0.48 eV too high (18%). Some of the measured barriers count from H₂ dissolved in the oxide, which could move that first error by 0.1 eV (6%) either way. Those are all in Si, SiGe, SiC or SiO₂, and no other material's, passivant's or step's energy was checked. On SiO₂ on strained Si₀.₇₅Ge₀.₂₅(001): The disorder of so small a cell leaves a built-in field of about 0.5 V/nm in the film, in HSE06, which shifts its levels with depth. The alloy's order has two planes of pure Si and two of half Ge in turn, which a trend with depth will follow. The three planes beside interface 2 have no Ge."}], "members": [{"member": "−1", "note": "It breaks Si7–H209 and Si8–Si11. It forms Si8–H209 and Si11–H209. In r²SCAN another route's end, with the products placed otherwise, lies 0.10 eV under this one's, so the barrier from there is that much higher.", "HSE06": 2.47, "HISS": 2.69, "r²SCAN": 2.4}, {"member": "no added charge", "note": "It breaks Si7–H209 and Si8–Si14. It forms Si8–H209 and Si14–H209. In HSE06 the path passes a well of at least 0.30 eV, so it is more than one step, and only one of its tops was climbed. In r²SCAN another route's end, with the products placed otherwise, lies 0.17 eV under this one's, so the barrier from there is that much higher.", "HSE06": 2.46, "HISS": 2.74, "r²SCAN": 2.34, "RPBE": 2.18}, {"member": "+1", "note": "It breaks Si6–Si16 and Si7–H209. It forms Si6–H209 and Si16–H209. In r²SCAN another route's end, with the products placed otherwise, lies 0.08 eV under this one's, so the barrier from there is that much higher.", "HSE06": 2.5, "HISS": 2.55, "r²SCAN": 2.58}], "agreement": {"margin": 0.05, "all methods": {"on_each_member's_sign": {"agree": 3, "disagree": 0}, "on_each_pair's_order": {"agree": 0, "disagree": 2, "too_close_to_tell": 1}}, "HISS against HSE06": {"on_each_member's_sign": {"agree": 3, "disagree": 0}, "on_each_pair's_order": {"agree": 0, "disagree": 0, "too_close_to_tell": 3}, "mean_difference": 0.183, "mean_absolute_difference_as_percent_of_the_mean_size": 7.4, "mean_absolute_difference_in_changes_between_members_as_percent_of_their_mean_size": null}, "r²SCAN against HSE06": {"on_each_member's_sign": {"agree": 3, "disagree": 0}, "on_each_pair's_order": {"agree": 0, "disagree": 0, "too_close_to_tell": 3}, "mean_difference": -0.0367, "mean_absolute_difference_as_percent_of_the_mean_size": 3.6, "mean_absolute_difference_in_changes_between_members_as_percent_of_their_mean_size": null}}}, {"quantity": "the reverse barrier, in eV", "methods_and_checks": [{"for": ["no added charge"], "about": "Plane-wave PAW DFT, with waves that fade out about a cutoff of 510 eV and end at 561, the one k-point (¼, ¼, ¼) and 0.01 eV of Gaussian smearing. A learned potential proposed each route, and r²SCAN and HSE06 each relaxed its ends and its elastic band, unless a member's note says otherwise. The other hybrids are single points on HSE06's path, and the other functionals on r²SCAN's. Each member has its own lowest route, so the partner atoms can differ, as well as what the series changes. A route has a start and an end. Each is this route's own local minimum, with the reactants or the products side by side, and their lowest form can lie well under it. Against 10 measured activation energies of H₂'s reaction with dangling bonds and of the H's loss, with zero-point terms, HSE06 was 0.35 eV off on average (16% of their size). That missed our marks, but beat predicting no change between like cases. The others' mean misses were: HISS 0.36 eV (17%), r²SCAN 0.39 eV (18%). At the Si and Ge of a channel, its barriers counted from H₂ in the gas were on average 0.33 eV too low (21%), and its energies to free an H atom 0.48 eV too high (18%). Some of the measured barriers count from H₂ dissolved in the oxide, which could move that first error by 0.1 eV (6%) either way. Those are all in Si, SiGe, SiC or SiO₂, and no other material's, passivant's or step's energy was checked. On SiO₂ on strained Si₀.₇₅Ge₀.₂₅(001): The disorder of so small a cell leaves a built-in field of about 0.5 V/nm in the film, in HSE06, which shifts its levels with depth. The alloy's order has two planes of pure Si and two of half Ge in turn, which a trend with depth will follow. The three planes beside interface 2 have no Ge."}, {"for": ["+1"], "about": "Plane-wave PAW DFT, with waves that fade out about a cutoff of 510 eV and end at 561, the one k-point (¼, ¼, ¼) and 0.01 eV of Gaussian smearing. A learned potential proposed each route, and r²SCAN and HSE06 each relaxed its ends and its elastic band, unless a member's note says otherwise. The other hybrids are single points on HSE06's path, and the other functionals on r²SCAN's. Each member has its own lowest route, so the partner atoms can differ, as well as what the series changes. A route has a start and an end. Each is this route's own local minimum, with the reactants or the products side by side, and their lowest form can lie well under it. Against 10 measured activation energies of H₂'s reaction with dangling bonds and of the H's loss, with zero-point terms, HSE06 was 0.35 eV off on average (16% of their size). That missed our marks, but beat predicting no change between like cases. The others' mean misses were: HISS 0.36 eV (17%), r²SCAN 0.39 eV (18%). At the Si and Ge of a channel, its barriers counted from H₂ in the gas were on average 0.33 eV too low (21%), and its energies to free an H atom 0.48 eV too high (18%). Some of the measured barriers count from H₂ dissolved in the oxide, which could move that first error by 0.1 eV (6%) either way. Those are all in Si, SiGe, SiC or SiO₂, and no other material's, passivant's or step's energy was checked. On SiO₂ on strained Si₀.₇₅Ge₀.₂₅(001): The disorder of so small a cell leaves a built-in field of about 0.5 V/nm in the film, in HSE06, which shifts its levels with depth. The alloy's order has two planes of pure Si and two of half Ge in turn, which a trend with depth will follow. The three planes beside interface 2 have no Ge."}], "members": [{"member": "no added charge", "note": "It breaks Si7–H209 and Si8–Si14. It forms Si8–H209 and Si14–H209. In HSE06 the path passes a well of at least 0.30 eV, so it is more than one step, and only one of its tops was climbed. In r²SCAN another route's end, with the products placed otherwise, lies 0.17 eV under this one's, so the barrier from there is that much higher.", "HSE06": 0.54, "HISS": 0.65, "r²SCAN": 0.5, "RPBE": 0.46}, {"member": "+1", "note": "It breaks Si6–Si16 and Si7–H209. It forms Si6–H209 and Si16–H209. In r²SCAN another route's end, with the products placed otherwise, lies 0.08 eV under this one's, so the barrier from there is that much higher.", "HSE06": 0.64, "HISS": 0.78, "r²SCAN": 0.59}], "agreement": {"margin": 0.05, "all methods": {"on_each_member's_sign": {"agree": 2, "disagree": 0}, "on_each_pair's_order": {"agree": 1, "disagree": 0}}, "HISS against HSE06": {"on_each_member's_sign": {"agree": 2, "disagree": 0}, "on_each_pair's_order": {"agree": 1, "disagree": 0}, "mean_difference": 0.125, "mean_absolute_difference_as_percent_of_the_mean_size": 21.2, "mean_absolute_difference_in_changes_between_members_as_percent_of_their_mean_size": 30.0}, "r²SCAN against HSE06": {"on_each_member's_sign": {"agree": 2, "disagree": 0}, "on_each_pair's_order": {"agree": 1, "disagree": 0}, "mean_difference": -0.045, "mean_absolute_difference_as_percent_of_the_mean_size": 7.6, "mean_absolute_difference_in_changes_between_members_as_percent_of_their_mean_size": 10.0}}}]}